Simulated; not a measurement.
{"conductor": "MoSi2 (C11b)", "grain_boundary": "asymmetric 65° boundary (-1 1 -8)/(7 1 2)", "series": ["Asymmetric high-angle grain boundaries in MoSi2 (C11b)"], "method_of_the_energies": "Plane-wave PAW DFT in our DFT code, at 0 K, without vibrations or spin–orbit coupling. The periodic cell has 207 atoms, and two boundaries about 16 Å apart, which an inversion makes alike. r²SCAN relaxed its atoms (to 0.015 eV/Å, on a coarser mesh, and without the program's test for saddles) and its third vector. The energies are single points on a mesh of 24 k-points in the whole zone, in a single layer along the normal, with a Gaussian smearing of 0.15 eV extrapolated to none, and with the search for lower electronic states on. Those in PBEsol and RPBE are on r²SCAN's structures, scaled evenly to each method's own bulk volume. The plane waves fade out smoothly around 450 eV in r²SCAN, 450 eV in PBEsol and 450 eV in RPBE. The boundary's energy is the excess over the perfect crystal, strained as each grain is, on the same k-points in the plane, so that much of their error cancels.", "method_of_the_resistance": "Landauer transmission at zero bias between two semi-infinite perfect crystals, from plane-wave PAW DFT in our DFT code, in r²SCAN, PBEsol and LAK (the meta-GGA of Lebeda, Aschebrock and Kümmel), all on one structure. The junction's potential comes from a slab of 372 atoms, with about 20 Å or more of each crystal, k-points that span 38 Å or more, a Gaussian smearing of 0.1 eV and no search for lower electronic states. Each crystal's potential comes from a bulk run of its own. The plane waves fade out smoothly around 450 eV in r²SCAN, 300 eV in PBEsol and 570 eV in LAK. The conductance per area, G, is averaged over the electrons' energies at 300 K, with the atoms at rest, and is summed over 146 inequivalent k-points in r²SCAN, on a fixed mesh of 18×16. With G₁ and G₂ the perfect crystals' ballistic conductances, the specific resistance is 1/G − (1/G₁ + 1/G₂)/2, a formula that takes the arriving electrons' directions to be randomised. 1 fΩ m² is 10⁻¹⁵ Ω m². The junction is one boundary of the periodic cell, cut midway to the next on each side, and not relaxed again. The program's second, refined self-consistent run was left out.", "structure_found_by": "Learned potentials only proposed the structures. 4 independent searches, and one more from their best, made 13,723 trials on the learned PET-MAD-XS, many with annealing, that varied the grains' slide and the boundary's number of atoms, and exchanged unlike atoms, at the crystal's own composition. The learned PET-MAD ranked the best, and another learned potential annealed the lowest again, which led to this form. r²SCAN relaxed 17 candidates, and this is the lowest that ended soundly, as the relaxation's mesh ranked them. No larger repeat was tried, and the search kept the boundary to a layer about 10 Å thick.", "tests": "These tests began from our usual meshes, which have a single layer of k-points along the normal. We tested one randomly drawn high-angle boundary in each of nine conductors, in r²SCAN. Grains about 1.7 times as thick changed the energy by at most 3%. Outside MoSi2, they changed the resistance by 4% in Cu and by under 2% in the rest. In six, 18 Å of each crystal in place of 11, and a finer sum over k-points, each changed the resistance by under 1%. MoSi2's changed by 7% with a longer slab and by 2% with a finer sum. Searches twice as long, from other seeds, changed the energy by at most 1.9% for eight boundaries in elemental metals and eight in compounds, but two of their resistances by 5 and 9%. For one boundary each in CoAl, RhAl, IrAl, NiSi and NiSi2, 22 Å of each crystal in place of 15 changed the resistance by at most 0.4%, though a crystal's potential had strayed by up to 0.5 eV. On 15 ordered grain boundaries in 11 conductors, 25 Å of each crystal in the slab changed the resistance by at most 0.5%. As a second code, SIESTA with TBtrans repeated 21 of our smaller general boundaries and faults in PBEsol, on the same structures and by the same formula. Of those, 9 had guests, and all were drawn at random. Our DFT code's whole resistance differed from SIESTA's by a median 0.9%, and by at most 19%.", "lab_check": "We found no usable measurement of the resistance of a boundary or fault in such a compound. On elemental metals' clean boundaries this method missed its lab check, as in earlier studies, since real polycrystals resisted up to several times as much. These energies haven't been compared with measurements.", "geometry": {"chosen": "At random, from the boundaries with unlike planes on the two sides that fit a small periodic cell, are turned by over 15° and lie over 10° from a symmetric one. It stands for a general boundary, but isn't a draw from a real film's.", "lower grain": {"plane": "(-1 1 -8)", "along_x": "[-1 -1 0]"}, "upper grain": {"plane": "(7 1 2)", "along_x": "[1 -5 -1]"}, "disorientation_deg": 65, "that_smallest_equivalent_rotation's_axis_from_the_boundary's_normal_deg": 90, "largest_strain_of_either_grain_in_the_plane_percent": 0.14, "r²SCAN_lattice_constants_A": [3.202, 3.202, 7.818]}, "doubts": ["Some of these results are doubtful; see the notes after them."], "energy_J_m2": {"r²SCAN": 2.24, "PBEsol": 2.31, "RPBE": 2.04}, "resistance": {"r²SCAN": {"specific_resistance_fOhm_m2": 40.9, "conductance_per_fOhm_m2": 0.02037, "perfect_crystal's_ballistic_conductance_per_fOhm_m2": {"lower grain": 0.134, "upper grain": 0.114}, "percent_of_channels_reflected": {"lower grain": 84.8, "upper grain": 82.1}, "percent_that_must_reflect_for_want_of_a_channel_at_the_same_wavevector_of_this_cell": {"lower grain": 30.0, "upper grain": 18.0}, "change_in_the_resistance_on_every_other_k_point_percent": 2.3}, "PBEsol": {"specific_resistance_fOhm_m2": 32.3, "conductance_per_fOhm_m2": 0.02523, "perfect_crystal's_ballistic_conductance_per_fOhm_m2": {"lower grain": 0.154, "upper grain": 0.123}, "percent_of_channels_reflected": {"lower grain": 83.6, "upper grain": 79.6}, "percent_that_must_reflect_for_want_of_a_channel_at_the_same_wavevector_of_this_cell": {"lower grain": 32.0, "upper grain": 16.0}, "change_in_the_resistance_on_every_other_k_point_percent": -2.2}, "LAK": {"specific_resistance_fOhm_m2": 52.1, "conductance_per_fOhm_m2": 0.01634, "perfect_crystal's_ballistic_conductance_per_fOhm_m2": {"lower grain": 0.116, "upper grain": 0.104}, "percent_of_channels_reflected": {"lower grain": 85.9, "upper grain": 84.2}, "percent_that_must_reflect_for_want_of_a_channel_at_the_same_wavevector_of_this_cell": {"lower grain": 31.0, "upper grain": 23.0}, "change_in_the_resistance_on_every_other_k_point_percent": 1.7}}, "its_range_across_methods_as_percent_of_their_mean": 47.2, "resistivity_that_one_such_boundary_across_a_line_every_10_nm_would_add_uOhm_cm": {"r²SCAN": 409, "PBEsol": 323, "LAK": 521}, "resistance_over_that_of_a_wall_that_scatters_every_electron_at_random": {"r²SCAN": 5.0, "PBEsol": 4.4, "LAK": 5.7}, "copper_by_the_same_methods": {"of": "the mean of six asymmetric high-angle grain boundaries", "specific_resistance_fOhm_m2": {"r²SCAN": 0.185, "PBEsol": 0.184, "LAK": 0.19}, "this_one's_over_that": {"r²SCAN": 220, "PBEsol": 180, "LAK": 270}}, "another_form_of_this_boundary": {"about": "In r²SCAN, the highest form on which one of the searches ended, as the relaxation's mesh ranked them.", "energy_J_m2": 2.25, "specific_resistance_fOhm_m2": 21.5}, "the_boundary": {"about": "In r²SCAN, against the perfect crystal with as many atoms. An atom is disturbed if its dozen or so nearest neighbours lie, as a root mean square, over 0.26 Å from their places on either side, where one of the wrong element counts as missing.", "repeat's_area_A2": 89.2, "excess_volume_A3_per_A2": 0.45, "disturbed_atoms_per_nm2": 46.0, "thickness_of_their_layer_A": 7.7, "change_in_pairs_within_2.92_A_per_nm2": {"Si–Si": -13.5, "Si–Mo": -19.1, "Mo–Mo": 0.0}, "shortest_distances_A": {"Si–Si": {"here": 2.32, "in_the_bulk": 2.58}, "Si–Mo": {"here": 2.43, "in_the_bulk": 2.6}, "Mo–Mo": {"here": 3.05, "in_the_bulk": 3.2}}, "roomiest_hole's_distance_to_its_atoms_A": {"here": 2.24, "in_the_bulk": 1.73}}, "structure": {"repeat_in_the_plane_A": [[9.0533, 0.0, 0.0], [-2.2753, 9.8537, 0.0]], "lower_crystal": {"fills_the_heights_below_A": -0.142, "vectors_A": [[-4.5266, 0.0, 0.0], [-2.2514, -9.8537, 0.0], [2.2607, 2.0764, 0.8974]], "atoms_A": [["Mo", -5.652, -4.927, 0.0], ["Si", -5.653, -3.889, -2.407], ["Si", -5.654, -2.869, -4.772]]}, "atoms_between_A": [["Mo", 1.125, 4.924, -0.006], ["Mo", 5.653, 4.93, 0.006], ["Si", 1.128, 2.334, 0.288], ["Si", 5.66, 2.339, 0.288], ["Si", -1.144, 9.587, 0.615], ["Si", 3.382, 9.593, 0.616], ["Mo", 3.387, 7.001, 0.896], ["Mo", -1.144, 7.004, 0.902], ["Si", 3.39, 4.409, 1.181], ["Si", 7.918, 4.417, 1.188], ["Si", 3.394, 1.802, 1.51], ["Si", 7.926, 1.812, 1.512], ["Mo", 1.115, 9.075, 1.788], ["Mo", 5.649, 9.08, 1.802], ["Si", 1.117, 6.488, 2.078], ["Si", 5.653, 6.494, 2.084], ["Si", 1.126, 3.877, 2.41], ["Si", 5.66, 3.885, 2.409], ["Mo", 5.668, 1.302, 2.699], ["Mo", 1.126, 1.289, 2.7], ["Si", 3.38, 8.572, 2.973], ["Si", -1.15, 8.573, 3.011], ["Si", 3.383, 5.955, 3.283], ["Si", -1.145, 5.98, 3.332], ["Mo", 3.405, 3.362, 3.576], ["Mo", 7.911, 3.371, 3.582], ["Si", 3.383, 0.785, 3.89], ["Si", 7.934, 0.781, 3.901], ["Si", 1.081, 8.058, 4.193], ["Si", 5.654, 8.051, 4.217], ["Mo", 1.129, 5.459, 4.463], ["Mo", 5.654, 5.455, 4.517], ["Si", 5.664, 2.83, 4.784], ["Si", 1.136, 2.849, 4.786], ["Si", 5.664, 0.266, 5.133], ["Si", 1.123, 0.252, 5.209], ["Mo", 3.365, 7.495, 5.328], ["Mo", -1.158, 7.505, 5.434], ["Si", 3.373, 4.866, 5.627], ["Si", -1.117, 4.936, 5.685], ["Si", 7.961, 2.302, 6.01], ["Si", 3.404, 2.295, 6.051], ["Mo", 1.173, 9.594, 6.21], ["Mo", 5.58, 9.566, 6.357], ["Si", 1.154, 7.061, 6.497], ["Si", 5.543, 7.038, 6.57], ["Si", 5.683, 4.341, 6.801], ["Si", 1.171, 4.394, 6.883], ["Mo", 1.106, 1.887, 7.145], ["Mo", 5.716, 1.84, 7.262], ["Si", 3.283, 9.087, 7.473], ["Si", 3.419, 6.368, 7.58], ["Si", -0.579, 6.312, 7.939], ["Mo", 3.445, 3.912, 8.001], ["Mo", 7.971, 3.9, 8.01], ["Si", 6.93, 8.31, 8.082], ["Si", -0.206, 9.682, 8.209], ["Si", 8.088, 1.268, 8.434], ["Si", 5.813, 4.114, 9.104], ["Mo", 4.623, 7.855, 9.211], ["Si", 1.318, 3.406, 9.316], ["Si", 4.584, 1.996, 9.444], ["Mo", 1.771, 9.398, 9.603], ["Si", 3.387, 5.654, 9.795], ["Si", 0.486, 7.1, 9.975], ["Mo", 1.048, 0.914, 10.16], ["Si", -0.656, 4.742, 10.289], ["Mo", 7.191, 2.366, 10.53], ["Si", 6.705, 8.503, 10.56], ["Si", 6.223, 0.026, 10.763], ["Si", 5.638, 6.155, 10.778], ["Mo", 4.47, 3.841, 11.107], ["Si", 2.754, 7.63, 11.117], ["Si", 3.239, 1.465, 11.324], ["Mo", 1.584, 5.264, 11.475], ["Si", -0.06, 9.005, 11.535], ["Si", 0.46, 2.879, 11.671], ["Mo", -1.211, 6.661, 11.933], ["Si", 8.376, 0.599, 12.021], ["Si", 6.698, 4.295, 12.198], ["Mo", 4.995, 8.083, 12.378], ["Si", 5.571, 1.971, 12.49], ["Si", 3.86, 5.761, 12.685], ["Mo", 2.158, 9.525, 12.799], ["Si", 2.703, 3.43, 12.936], ["Si", 1.042, 7.179, 13.085], ["Mo", 1.587, 1.091, 13.267], ["Si", -0.096, 4.841, 13.414], ["Si", -1.802, 8.608, 13.554], ["Mo", 7.815, 2.504, 13.702], ["Si", 6.132, 6.278, 13.864], ["Si", 6.692, 0.165, 13.997], ["Mo", 4.988, 3.935, 14.171], ["Si", 3.294, 7.72, 14.307], ["Si", 3.852, 1.595, 14.444], ["Mo", 2.158, 5.366, 14.593], ["Si", 0.471, 9.139, 14.732], ["Si", 1.026, 3.008, 14.893], ["Mo", -0.664, 6.79, 15.042], ["Si", -0.096, 0.707, 15.201], ["Si", 7.246, 4.438, 15.353], ["Mo", 5.555, 8.217, 15.501], ["Si", 6.133, 2.129, 15.642], ["Si", 4.417, 5.868, 15.805], ["Mo", 2.721, 9.641, 15.947]], "upper_crystal": {"fills_the_heights_above_A": 16.021, "vectors_A": [[-9.0533, 0.0, 0.0], [2.2753, -9.8537, 0.0], [-2.8308, 1.4265, 0.4497]], "atoms_A": [["Mo", -4.057, -0.213, 15.947], ["Si", -5.192, -2.56, 16.249], ["Si", -6.307, -4.866, 16.545]]}}, "notes_on_the_results": {"doubts": ["In r²SCAN another form, within 0.01 J/m² of this one, resists 48% less.", "In r²SCAN, PBEsol and LAK: a crystal has few channels. "]}, "run_times": ["r²SCAN relaxation of the bulk, in our DFT code (3 atoms): 53 s on 16 vCPUs (AMD EPYC).", "r²SCAN relaxation of the two strained crystals, in our DFT code (3 atoms): 36 s on one H100.", "search for the boundary's low forms, on the learned potentials PET-MAD-XS and PET-MAD, 5 runs: 5,460 to 5,478 s each on 32 vCPUs (AMD EPYC, Intel Xeon).", "anneals by molecular dynamics, and relaxations with a learned potential, and not DFT, 3 runs (207 to 225 atoms): 311 to 347 s each on one shared H100.", "r²SCAN relaxation of a form of the boundary, in our DFT code, 17 runs (207 to 225 atoms): 13 to 27 s each on one H100.", "r²SCAN single points of the grains' perfect crystals, in our DFT code, 2 runs (3 atoms): 8 to 14 s each on one H100.", "r²SCAN single point of the bicrystal, in our DFT code, 2 runs (207 to 225 atoms): 47 to 67 s each on one H100.", "PBEsol relaxation of the bulk, in our DFT code (3 atoms): 36 s on 16 vCPUs (AMD EPYC).", "PBEsol single point of the bicrystal, in our DFT code (207 atoms): 742 s on 16 vCPUs (Intel Xeon 6975P-C).", "PBEsol single points of the grains' perfect crystals, in our DFT code (3 atoms): 54 s on 16 vCPUs (Intel Xeon).", "RPBE relaxation of the bulk, in our DFT code (3 atoms): 35 s on 16 vCPUs (AMD EPYC).", "RPBE single point of the bicrystal, in our DFT code (207 atoms): 32 s on one H100.", "RPBE single points of the grains' perfect crystals, in our DFT code (3 atoms): 55 s on 16 vCPUs (Intel Xeon 6975P-C).", "r²SCAN transmission in our DFT code, 2 runs (372 to 381 atoms): 246 to 275 s each on one H100.", "PBEsol transmission in our DFT code (372 atoms): 269 s on one H100.", "LAK transmission in our DFT code (372 atoms): 322 s on one H100."]}